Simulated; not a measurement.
{"fragment": "RuH2", "formula": "RuH2", "face": "Ru(0001)", "about": "Part of a network of reactions for the thermal atomic layer deposition of Ru on itself. The slab was cut from the crystal at rev-vdW-DF2's lattice (a = 2.711, c = 4.276 Å), and is 6.4 Å thick, with its lowest 50% of atoms held. In rev-vdW-DF2's tests of this slab with Cl, CO and an adatom, a finer k-mesh than the energies' moved an energy of adsorption by up to 0.01 eV (0.5%), a wider cell (where the site was the same) by 0.01 eV (0.6%), and more held layers by 0.07 eV (3.3%), where the percentages are of those energies' mean size.", "method": "Plane-wave PAW DFT. rev-vdW-DF2 made the structures and vibrations, from starts that learned potentials proposed, and r²SCAN+rVV10, optB88-vdW and RPBE are single points on those structures. optB88-vdW is close kin to rev-vdW-DF2, so their agreement shows little, and RPBE has no dispersion, so it binds large fragments too weakly. A star marks what is adsorbed. Each fragment is alone in its cell on a clean face, where a film that grows is crowded and rough. Energies are electronic, with no zero-point energy unless they say so. The slab is Ru64, with its lowest 32 atoms held, in a cell of 1.02 nm² by 22.5 Å, with a dipole correction. Its k-mesh is 2×2 shifted for structures and 3×3 shifted for energies, which are extrapolated from a Gaussian smearing of 0.2 eV. Each energy had a search for lower electronic states. rev-vdW-DF2's also tested for a magnet, and the other methods have spin only where it found one. Free molecules and solids were relaxed in rev-vdW-DF2 too, in cells and meshes of their own, and each method has one cutoff for them and the slab. Atoms count as bonded within 1.22 times the sum of their covalent radii plus 0.1 Å, and hollows of different stacking aren't told apart. Wavenumbers are with the slab held still, so by the reduced mass the stretch of a bond to one of its atoms is too low, by up to about half where that atom is much the lighter.", "search": "The learned potential PET-MAD relaxed 32 starts, which were made by docking it at random sites. It then tried 16 changes to the lowest. Another learned potential relaxed 96 more starts. DFT relaxed 3 of the proposed structures.", "known_errors": ["Against 9 binding energies of H, O and small molecules on Ru, Rh and Ir, derived from measurements, the mean absolute error was 0.33 eV (29% of the mean size) in rev-vdW-DF2, 0.49 (43%) in r²SCAN+rVV10, 0.33 (29%) in optB88-vdW and 0.29 (25%) in RPBE. In rev-vdW-DF2, all of them were too strong. RPBE's error is mostly that of NH₃ and two alkanes, which it binds too weakly or not at all. In rev-vdW-DF2, 7 differences between them of over 0.2 eV (0.61 on average) were 25% off, and 100% had the right sign. So rev-vdW-DF2 missed our pass mark (0.2 eV and 25%, with differences under 50% off and 85% right in sign). Trends between faces are barely tested. No measured case had a halogen, a precursor or a large ligand, or was on Mo or a compound.", "In all 26 whole reactions that were checked against tabulated enthalpies (of metal halides, carbonyls and RuO₄), all four methods put the way from the gaseous precursor to the film too far uphill, by a mean 1.6 to 1.9 eV a molecule (47% to 57% of the mean size). Their spread doesn't show this error, and how it's shared among the steps is unknown.", "A random 75 early fragments were searched again, about three times as hard and from another seed. In rev-vdW-DF2 that found a state over 0.1 eV lower (3% of a mean formation energy) in 6 of them, by at most 0.8 eV. The larger ones among them had had about 50 to 65 starts on PET-MAD, where later ones have 112."], "first_starts_that_became_something_else_on_PET-MAD": {"RuH* + H*": 6, "Ru* + 2 H*": 5}, "formation_energy_eV": {"reaction": "Ru(solid) + H2(g) → RuH2*", "rev-vdW-DF2": 0.49, "r²SCAN+rVV10": 0.3, "optB88-vdW": 0.48, "RPBE": 0.65, "range": "0.35 eV, 73% of their mean size (0.19 eV without RPBE)", "signs": "agree"}, "in_rev-vdW-DF2": {"bonded": "Ru to 4 Ru; H to 1 Ru (×2)", "bonds_to_the_slab_Å": {"Ru1–Ru(s)": [2.33, 2.33, 2.69, 3.11], "H2–Ru(s)": [1.83], "H3–Ru(s)": [1.89]}, "own_bonds_Å": {"Ru1–H2": 1.88, "Ru1–H3": 1.75}, "bader_charge_e": -0.35, "bader_charges_e": {"Ru1": 0.18, "H2": -0.27, "H3": -0.26}, "work_function_eV": {"clean": 5.3, "with_it": 5.03}, "d_band_centre_of_the_bonded_atoms_when_clean_eV": -1.46, "largest_move_of_a_slab_atom_Å": 0.18, "wavenumbers_cm-1": "85 122 219 334 444 837 994 1075 1461", "poses_and_their_eV_above_it_on_the_structures_mesh": [["Ru to 4 Ru; H to 1 Ru (×2)", 0.0], ["Ru to 3 Ru; H to 1 Ru (×2)", 0.13]], "structure_Å": "Ru1 0.00 0.00 1.75; H2 -1.63 0.94 1.76; H3 1.50 -0.87 1.94; Ru(s) -1.08 -1.13 0.02; Ru(s) -2.27 1.31 0.08; Ru(s) 1.83 -1.06 0.09; Ru(s) 0.44 1.50 0.02"}, "run_times": ["a search for a fragment's poses with the learned potential PET-MAD (67 atoms): 108 s on 16 vCPUs (AMD EPYC).", "relaxations with a learned potential, and not DFT (67 atoms): 12 s on one shared H100.", "rev-vdW-DF2 relaxation of a slab, 4 runs (64 to 67 atoms): 29 to 220 s each on 16 vCPUs (AMD EPYC).", "rev-vdW-DF2 single point on a slab, with a search for lower electronic states, 3 runs (64 to 67 atoms): 16 to 374 s each on 16 vCPUs (AMD EPYC).", "r²SCAN+rVV10 single point on a slab, with a search for lower electronic states, 2 runs (64 to 67 atoms): 130 to 133 s each on 16 vCPUs (AMD EPYC).", "optB88-vdW single point on a slab, with a search for lower electronic states, 2 runs (64 to 67 atoms): 32 to 58 s each on 16 vCPUs (AMD EPYC).", "RPBE single point on a slab, with a search for lower electronic states, 2 runs (64 to 67 atoms): 24 to 54 s each on 16 vCPUs (AMD EPYC).", "rev-vdW-DF2 force constants of an adsorbate by finite differences in the DFT code (67 atoms): 278 s on 16 vCPUs (AMD EPYC)."]}